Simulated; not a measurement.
{"formula": "NaCa5O6", "space_group": "C2/m", "property": "relaxed structure and formation energy", "method": {"name": "r²SCAN", "program": "dft", "known_error": "On oxides and halides in our tests, it missed measured formation enthalpies by 0.07 eV per atom and volumes by 1% on average. Its competing phases and elements may have used any of our builds. Put on one zero, their energies agreed within 0.13 meV per atom in nine of ten, but about one magnetic run in fifty ended in another state."}, "notes": ["A learned potential took the relaxation's first steps, and DFT finished it. No distortion of lower symmetry was looked for, except any that an order of spins or orbitals brings, so the crystal may be unstable against one.", "The hull is built from a list of measured and predicted phases of these elements, in the same method. Most of those were relaxed by a learned potential and then loosely by DFT, which in a few left the potential's cell as it was.", "The states at the Fermi level are averaged over about 0.1 eV.", "A label such as Ca1 counts that element's sites, in the structure's order.", "The formation energy is relative to bcc Na, fcc Ca and O₂ molecules.", "Our list of phases has no other structure of this formula, so none was compared.", "r²SCAN can give a metal moments that are too large, or that the real one lacks, and can choose the wrong order."], "caution": "Some of these results are doubtful; see the notes after them.", "structure": {"cell": {"a": 5.873, "b": 10.175, "c": 5.863, "beta": 109.49}, "sites": [["Na", "2a", 0, 0, 0], ["Ca", "2d", 0, 0.5, 0.5], ["Ca", "4g", 0, 0.3331, 0], ["Ca", "4h", 0, 0.163, 0.5], ["O", "4i", 0.2594, 0, 0.7434], ["O", "8j", 0.2416, 0.3272, 0.7433]], "relaxed_in": "r²SCAN", "before_relaxation": {"source": "a calculated one from the Alexandria database", "space_group": "C2/m", "cell": {"a": 5.932, "b": 10.27, "c": 5.922, "beta": 109.5}, "sites": [["Na", "2a", 0, 0, 0], ["Ca", "2d", 0, 0.5, 0.5], ["Ca", "4g", 0, 0.3329, 0], ["Ca", "4h", 0, 0.1633, 0.5], ["O", "4i", 0.2599, 0, 0.7423], ["O", "8j", 0.241, 0.3268, 0.7434]]}}, "values": {"formation_energy_eV_per_atom": -2.812, "energy_above_hull_meV_per_atom": 70, "cohesive_energy_eV_per_atom": 5.19, "band_gap_eV": 0.0, "states_at_fermi_level_per_eV_per_atom": 0.63, "unenhanced_sommerfeld_coefficient_mJ_per_K2_per_mol_of_atoms": 1.48, "density_g_per_cm3": 3.21, "volume_Å3_per_atom": 13.76, "magnetic_order": "ferromagnetic", "kind_of_order_is_decided_in_this_method": false, "net_moment_μB_per_formula_unit": 0.99, "dimensions_of_bonding": 3, "is_polar": false, "nearest_neighbours_Å": {"Ca–O": 2.32, "Na–O": 2.47}, "neighbours": {"Na": "6 O (2 at 2.47 and 4 at 2.48 Å) [NaO₆ octahedron]", "Ca1": "6 O (2 at 2.32 and 4 at 2.41 Å) [CaO₆ octahedron, angles 86 to 94°]", "Ca2": "6 O at 2.39 Å [CaO₆ octahedron]", "Ca3": "6 O (2 at 2.34, 2 at 2.38 and 2 at 2.41 Å) [CaO₆ octahedron, angles 88 to 94°]", "O1": "5 Ca (1 at 2.32, 2 at 2.38 and 2 at 2.39 Å) and 1 Na at 2.47 Å", "O2": "5 Ca (1 at 2.34, 2 at 2.39 and 2 at 2.41 Å) and 1 Na at 2.48 Å"}, "shortest_distances_of_other_pairs_Å": {"Ca–Ca": 3.32, "Na–Ca": 3.37}, "lowest_mixture_of_other_formulas": [{"formula": "CaO", "space_group": "Fm-3m", "share_of_atoms": 0.833, "formation_energy_eV_per_atom": -3.219, "structure_is_from": "the Materials Project"}, {"formula": "Na2O2", "space_group": "P-62m", "share_of_atoms": 0.167, "formation_energy_eV_per_atom": -1.196, "structure_is_from": "the Materials Project"}], "energy_above_that_mixture_meV_per_atom": 70}, "notes_on_the_results": {"notes": ["Through its 6 O, Na shares edges with 12 Ca, and corners with 6 Ca. Through their 6 O, Ca1 and Ca3 each share edges with 2 Na and 10 Ca, and corners with 2 Na and 4 Ca (Ca–O–Ca 175 to 176°). Through its 6 O, Ca2 shares edges with 3 Na and 9 Ca, and corners with 6 Ca (Ca–O–Ca 175 to 176°).", "The relaxed crystal is itself among the listed phases, one from Alexandria.", "The magnetic order is undecided, since the lowest states are too close to rank with confidence.", "Its Fermi level lies about 0.3 eV below a gap of about 4.7 eV, with 1 hole between them for every 12 atoms. The crystal's carriers and moments are those of holes in its anions' p bands. A functional without exact exchange spreads such holes too far, and so can a hybrid on the same symmetric structure. A real crystal would probably trap them, on single anions or in bonds between two, and not be a magnetic metal."]}, "run_times": {"relaxation_and_ground_state": ["The learned potential PET-MAD, first guess at the structure, which DFT may not use (12 atoms): 8 s on 4 vCPUs (Intel Xeon).", "r²SCAN single point, 2 runs (12 atoms): 22 s (4×4×4 k-mesh, spin-polarised) and 22 s (192 k-points, light settings) on 4 vCPUs (Intel Xeon).", "r²SCAN single point, 28 runs: from 10 s (12 atoms, 192 k-points, spin-polarised, light settings) to 38 s (12 atoms, 576 k-points, spin-polarised) on 16 vCPUs (Intel Xeon), summing to 9.1 min.", "r²SCAN relaxation (12 atoms, 294 k-points, spin-polarised, 4 steps): 15 s on 16 vCPUs (Intel Xeon).", "r²SCAN single point with band energies, 3 runs (12 atoms, 576 k-points, spin-polarised): from 23 s (bands at 17 k-points) to 44 s (bands at 402 k-points) on 16 vCPUs (Intel Xeon), summing to 94 s.", "Together these used 3.0 vCPU-hours."]}}